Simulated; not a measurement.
{"formula": "Zn8Se7S", "space_group": "F-43m", "property": "surface energy and band edges", "of": {"face": "(1 0 0)", "terminations": ["half a plane of Zn, with Se3S at 1.39 Å beneath it as cut", "half a plane of Zn, with 4 Se at 1.43 Å beneath it as cut"]}, "method": {"name": "r²SCAN on a slab, with HSE06 for the band edges that are marked so", "program": "dft", "known_error": "In our tests on ten faces, ionisation energies were on average 0.4 eV off in HSE06 and 0.8 in r²SCAN, and up to 1.1 and 1.7 too low (MgO), and seven faces' affinities 0.3 and 0.4 eV off on average, and up to 0.9 and 1.2; the surface energy is untested."}, "notes": ["The cut leaves half of one plane on each side, and a face that ends in a whole plane can have very different values.", "The cut breaks 11.0 Zn–Se (2.44 to 2.46 Å) and 1.6 Zn–S (2.37 Å) bonds per nm², for the two new faces together.", "The slab's two sides differ, so its energy and stress are their means, and any pair of numbers is in the order of the terminations.", "The slab is bare and stoichiometric. A learned potential (PET-OMat) chose its cut and starting positions, from which r²SCAN relaxed it, with its middle held. A reconstruction may have been missed.", "The remaining notes are on the crystal's structure and ground state.", "The gap in r²SCAN is typically 20 to 30% too narrow, by our tests."], "caution": "Some of these results are doubtful; see the notes after them.", "values": {"mean_surface_energy_J_per_m2": 0.61, "ionisation_energy_eV": [5.63, 5.61], "electron_affinity_eV": [3.72, 3.7], "ionisation_energy_hse06_eV": [5.96, 5.94], "electron_affinity_hse06_eV": [3.48, 3.47], "mean_tensile_surface_stress_averaged_over_directions_N_per_m": -0.2, "outer_atoms_move_out_from_slab_middle_A": [{"Zn": -1.17}, {"Zn": {"least": -1.28, "greatest": -1.13}}]}, "structure": {"cell": {"a": 11.264}, "sites": [["Zn", "16e", 0.1252, 0.1252, 0.1252], ["Zn", "16e", 0.6216, 0.6216, 0.6216], ["Se", "4a", 0, 0, 0], ["Se", "24g", 0.5006, 0.25, 0.25], ["S", "4b", 0.5, 0.5, 0.5]], "relaxed_in": "r²SCAN", "starting_structure": "an ordered model of a disordered alloy, made by putting other elements into a structure from the Materials Project or the Crystallography Open Database and relaxing it with the learned potential PET-OMat", "slab": {"atoms": 48, "thickness_A": 16.9, "surface_cell": {"a": 7.96, "b": 7.96, "gamma": 90.0}}}, "ground_state": {"method": "r²SCAN", "program": "dft", "energy_above_hull_meV_per_atom": 5, "magnetic_order": "none"}, "notes_on_the_results": {"notes": ["Relaxing moves Zn atoms by up to 1.3 Å, so the values are of a face that has rearranged, and may no longer end as it was cut."]}, "run_times": {"this_property": ["The learned potential PET-OMat, first guess at the structure, which DFT may not use (16 atoms): 8 s on 4 vCPUs (AMD EPYC).", "The learned potential PET-OMat, screening and relaxations of candidate slabs, 3 runs (at most 128 atoms): from 64 s (1 face) to 1.8 min (7 faces) on 16 vCPUs, summing to 4.0 min.", "r²SCAN single point, 12 runs: from 17 s (32 atoms, 9 k-points, cell with vacuum) to 8.1 min (96 atoms, 28 k-points, cell with vacuum) on 16 vCPUs (AMD EPYC), summing to 25 min.", "r²SCAN single point, 4 runs: from 25 s (16 atoms, 45 k-points) to 52 s (16 atoms, 90 k-points) on 4 vCPUs (AMD EPYC), summing to 2.4 min.", "r²SCAN relaxation in a fixed cell, 4 runs (cell with vacuum, 4 steps): from 21 s (32 atoms, 9 k-points) to 91 s (80 atoms, 6 k-points) on 16 vCPUs (AMD EPYC), summing to 3.3 min.", "r²SCAN single point with band energies, 2 runs (cell with vacuum): 68 s (48 atoms, 9 k-points, bands at 16 k-points) and 2.9 min (80 atoms, 6 k-points, bands at 14 k-points) on 16 vCPUs (AMD EPYC).", "r²SCAN single point with band energies (16 atoms, 3×3×3 k-mesh, bands at 1 k-point): 10 s on 4 vCPUs (AMD EPYC).", "HSE06 single point (16 atoms, 3×3×3 k-mesh): 21 s on 16 vCPUs (AMD EPYC).", "HSE06 single point, 2 runs (4 k-points, cell with vacuum): 13 min (32 atoms) and 38 min (48 atoms) on 16 vCPUs (AMD EPYC).", "Together these used 24 vCPU-hours.", "These runs were for 4 cuts of its faces together."]}}